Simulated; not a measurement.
{"formula": "NaLi2LaAs2", "space_group": "P-3m1", "property": "electric field gradients and quadrupole couplings", "method": {"name": "r²SCAN", "program": "dft", "known_error": "In our tests on 74 crystals, 83 quadrupole couplings of various elements lay typically 10% from the measured ones, and within 25% four times in five, though small ones can be far off."}, "notes": ["The gradients are for atoms at rest. Vzz is the tensor's principal value of largest size. A coupling is the size of eQVzz/h, for the isotope's tabulated quadrupole moment Q (Stone, IAEA, INDC(NDS)-0833, 2021)."], "structure": {"cell": {"a": 4.435, "c": 7.255}, "sites": [["Na", "1a", 0, 0, 0], ["Li", "2d", "1/3", "2/3", 0.1554], ["La", "1b", 0, 0, 0.5], ["As", "2d", "1/3", "2/3", 0.7511]], "relaxed_in": "r²SCAN", "starting_structure": "a calculated one, made by putting other elements into a structure from the Materials Project or the Crystallography Open Database and relaxing it with the learned potential PET-OMat"}, "values": {"sites": {"Na": {"Vzz_1e21_V_per_m2": -0.142, "asymmetry": 0.0, "isotope": "23Na", "quadrupole_coupling_size_MHz": 0.357, "highest_NQR_line_MHz": 0.179}, "Li": {"Vzz_1e21_V_per_m2": 0.061, "asymmetry": 0.0, "isotope": "7Li", "quadrupole_coupling_size_MHz": 0.059, "highest_NQR_line_MHz": 0.03}, "La": {"Vzz_1e21_V_per_m2": 0.2, "asymmetry": 0.0, "isotope": "139La", "quadrupole_coupling_size_MHz": 0.995, "highest_NQR_line_MHz": 0.213}, "As": {"Vzz_1e21_V_per_m2": 1.57, "asymmetry": 0.0, "Vzz_axis": "along c (towards a neighbouring Li)", "isotope": "75As", "quadrupole_coupling_size_MHz": 11.8, "highest_NQR_line_MHz": 5.89}}}, "ground_state": {"method": "r²SCAN", "program": "dft", "energy_above_hull_meV_per_atom": 0, "magnetic_order": "none"}, "notes_on_the_results": {"notes": ["By Löwdin's projections, As's p orbital along the axis of Vzz holds 1.49 electrons, and the two across it 1.49 each on average. These counts move charge from anions to cations, so they compare only between sites with like neighbours, and to about 0.03 electron. In our tests an imbalance of under 0.2 electron followed the gradient poorly.", "The remaining notes are on the crystal's structure and ground state.", "At its size, the gap in r²SCAN is typically 20 to 40% too narrow, by our tests, and can be under half the real one."]}, "run_times": {"this_property": ["r²SCAN single point with electric field gradients (6 atoms, 375 k-points): 6 s on 4 vCPUs (AMD EPYC).", "r²SCAN single point (6 atoms, 375 k-points): 14 s on 4 vCPUs (Intel Xeon).", "Together these used 80 vCPU-seconds."]}}